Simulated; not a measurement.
{"material": "amorphous Sb₂₅As₅Te₄₅S₂₅", "nominal_atomic_percent": {"As": 5.0, "S": 25.0, "Sb": 25.0, "Te": 45.0}, "how_its_cells_were_made": "A learned potential (a NEP) cooled 6 melts of about 100 atoms (starting temperature 1200 K) at 0.7 K/ps, under 0.3 GPa, and another, PET-MAD, annealed them. VASP, in r²SCAN+rVV10 without spin, then relaxed each glass's atoms and volume at 0 K. The melts were cooled under a load, which was chosen to bring six trial glasses near their measured densities. So fast a quench leaves more disorder than a real glass has, and the composition may really crystallise or unmix.", "cell": "Number 2 of 6. One cell's values scatter about the glass's.", "atoms_in_the_cell": {"As": 5, "S": 25, "Sb": 25, "Te": 45}, "structure": {"method": "A learned potential's quench, last relaxed in r²SCAN+rVV10 by our DFT code.", "cubic_cell_side_angstrom": 14.754, "positions_angstrom": {"As": [[14.54, 9.81, 1.78], [1.14, 6.23, 7.48], [13.92, 4.68, 7.04], [11.44, 12.81, 1.52], [13.46, 7.26, 4.44]], "S": [[0.46, 6.62, 9.65], [4.38, 2.53, 3.76], [9.45, 8.33, 9.13], [6.36, 7.57, 10.39], [3.61, 8.41, 8.06], [3.93, 11.57, 6.34], [10.17, 11.97, 14.58], [0.79, 11.1, 3.38], [12.89, 10.0, 13.64], [0.28, 0.61, 11.92], [9.78, 3.63, 1.36], [7.55, 0.81, 3.5], [12.51, 9.79, 2.63], [5.57, 2.53, 11.87], [5.78, 8.62, 5.15], [13.93, 5.04, 4.79], [2.03, 14.38, 3.29], [12.09, 6.79, 0.04], [9.95, 3.52, 5.26], [10.66, 6.39, 3.43], [6.73, 10.53, 8.22], [9.93, 12.27, 3.13], [14.4, 14.1, 0.34], [6.07, 13.85, 10.38], [12.11, 7.18, 11.28]], "Sb": [[7.89, 12.03, 0.94], [9.13, 5.88, 5.3], [6.36, 10.92, 5.76], [6.47, 2.41, 5.14], [13.98, 13.34, 12.78], [3.67, 10.83, 8.64], [7.2, 2.26, 1.43], [8.69, 5.86, 1.31], [3.36, 8.76, 4.62], [6.75, 8.68, 14.09], [3.92, 7.33, 10.24], [7.89, 1.55, 11.66], [2.1, 12.42, 1.77], [6.8, 13.97, 8.02], [7.22, 8.11, 8.07], [13.22, 8.1, 9.22], [0.85, 1.44, 14.38], [11.14, 9.15, 0.44], [10.65, 13.7, 5.04], [4.23, 0.69, 11.02], [8.86, 9.98, 10.92], [14.57, 14.53, 6.2], [11.44, 3.96, 3.33], [13.69, 7.69, 13.14], [4.46, 0.1, 3.32]], "Te": [[4.75, 11.55, 2.5], [1.23, 9.57, 11.32], [2.51, 9.24, 13.96], [9.24, 3.82, 12.66], [9.26, 7.99, 12.87], [5.0, 5.22, 6.58], [0.17, 8.42, 6.35], [0.55, 2.52, 2.44], [7.84, 3.81, 8.62], [9.23, 9.33, 5.33], [3.93, 14.14, 13.61], [12.54, 0.63, 3.62], [10.85, 10.3, 7.34], [3.75, 4.7, 9.01], [6.9, 5.35, 3.44], [4.74, 0.6, 6.71], [12.35, 1.3, 7.06], [13.27, 1.57, 9.69], [1.73, 12.16, 12.09], [2.13, 3.59, 12.03], [0.84, 11.16, 8.18], [1.41, 2.24, 8.83], [10.88, 0.64, 1.27], [13.1, 2.94, 13.92], [10.36, 13.24, 9.47], [9.99, 4.68, 10.05], [8.7, 1.3, 7.68], [8.27, 0.34, 14.27], [0.56, 13.81, 8.92], [3.02, 5.91, 4.75], [12.65, 11.87, 5.79], [1.39, 2.21, 6.06], [11.02, 0.43, 11.32], [0.63, 7.34, 2.62], [2.59, 6.36, 13.68], [14.06, 4.69, 1.24], [6.66, 4.98, 14.12], [14.29, 4.48, 11.84], [11.43, 11.13, 10.91], [6.66, 11.36, 13.22], [4.19, 8.82, 1.8], [7.93, 9.31, 1.85], [11.8, 6.19, 7.6], [4.39, 1.45, 0.65], [4.25, 5.66, 0.97]]}}, "density": {"method": "The volume that VASP's r²SCAN+rVV10 gave after the learned potential's quench.", "known_error": "It was about 4% under the measured density in 32 chalcogenide glasses and films.", "g_per_cm3": 5.15}, "thermal_conductivity": {"method": "Calculated by the harmonic theory of Allen and Feldman, in r²SCAN+rVV10 without spin, by our plane-wave PAW DFT code. That relaxed the cell's atoms again at its volume, to 0.003 eV/Å, and found its force constants by perturbation theory, at 300 eV and Γ. They were interpolated to 4×4×4 wavevectors. The long-ranged forces of the Born charges are left out in this cell, where the filled and empty levels at that k-point, which may be a defect's, lie within 0.5 eV, and the levels there are smeared by 0.05 eV. A mode's diffusivity sums its couplings to the others by the heat flux, and we gave that sum's delta function a Gaussian's standard deviation of 0.34 meV, which is four spacings of the lower half of the modes. The modes have Bose–Einstein statistics, and the structure is frozen at every temperature. Anharmonicity, the long free paths of sound waves, any electrons' heat and a film's interfaces are left out.", "known_error": "It usually reads low, and it failed its check on changes. For about 35 chalcogenide glasses and films at room temperature, it gave a median of about 0.75 of the measured value, and 0.6 to 1.15 for eight in ten. Most bulk selenides read about 0.7, as did Ge₂Sb₂Te₅, the best-measured film, while one laboratory's films and two Te-rich glasses mostly read high. It followed the changes among bulk Ge–Ga–Se glasses, but among like tellurides it did worse than assuming none. Other temperatures are unchecked, and many such glasses soften or crystallise below 600 K.", "cautions": ["Some of these results are doubtful; see the notes after them."], "at_300_k_w_per_m_k": 0.14, "along_x_y_and_z_at_300_k_w_per_m_k": [0.127, 0.147, 0.145], "by_temperature_w_per_m_k": {"100 K": 0.131, "150 K": 0.136, "200 K": 0.138, "250 K": 0.139, "300 K": 0.14, "400 K": 0.141, "500 K": 0.141, "600 K": 0.141}, "notes_on_the_results": {"cautions": ["In this cell, some interpolated modes away from Γ are imaginary, and are left out."]}}, "run_times": ["r²SCAN+rVV10 relaxation, perturbation theory and Allen–Feldman sums in our DFT code (100 atoms): 1,023 s on 16 vCPUs (AMD EPYC)."]}